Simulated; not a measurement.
{"formula": "SrPtZnAl", "space_group": "R3m", "property": "optical response and colour of a metal", "method": {"name": "r²SCAN", "program": "dft", "known_error": "In our tests on 21 metals, its reflectance near 633 nm missed the measured one by 4 percentage points in the median, but by 19 to 28 in copper, TiN and AuAl₂, and in an earlier test by 38 in VN."}, "notes": ["The spectrum is that of independent particles, without local fields or spin–orbit coupling. The free electrons' damping isn't calculated, but taken as 0.1 eV. The transitions between bands are smeared by 0.1 eV, and their lifetimes, which would smooth peaks and dips, are left out.", "A reflectance is a flat surface's at normal incidence, and the colour is that of its mirror reflection in daylight. They and ε are means over polarisations. The film is free-standing and has that mean ε, and the sunlight is AM1.5G. The sphere is far smaller than the wavelength, and a value for a range is a mean over photon energy.", "The lowest plasmon is taken as the first energy at which ε₁ rises through zero with an ε₂ under 2, or under 5 if that zero is sharp. The strongest peak of energy loss can lie far higher. Over 8 eV ε₁ often grazes zero, so the plasmon can be many eV wide, and another zero could have counted. Its energy hasn't been tested against measurement."], "values": {"unscreened_plasma_energy_of_free_electrons_eV": 5.16, "least_unscreened_plasma_energy_over_polarisations_eV": 2.61, "polarisation_of_plasmon_and_onset": "across c", "lowest_plasmon_eV": 12.04, "interband_onset_eV": null, "reflectance_percent": {"450 nm": 53, "550 nm": 64, "633 nm": 68, "650 nm": 68}, "permittivity_at_633_nm": {"ε1": -10, "ε2": 8.5}, "interband_ε2": {"0.5 eV": 16, "0.75 eV": 45, "1 eV": 40, "1.25 eV": 22, "1.5 eV": 14, "2 eV": 7.5, "3 eV": 2.6, "5 eV": 4.7}, "plasmonic_quality_−ε1/ε2_at_633_nm": 1.2, "colour_CIELAB": {"L*": 83, "a*": 2, "b*": 12, "C*": 12}, "sunlight_absorbed_by_an_opaque_piece_percent": 36, "daylight_through_a_10_nm_film_percent": 51, "width_of_hyperbolic_range_eV": 0.0, "absorption_of_a_small_sphere_in_water_um2_per_um3": {"400 to 700 nm": 40, "700 to 1350 nm": 5.0}, "mean_interband_ε2_from_800_to_2500_nm": 30}, "structure": {"cell": {"a": 4.373, "c": 16.51}, "sites": [["Sr", "3a", 0, 0, 0], ["Pt", "3a", 0, 0, 0.1901], ["Zn", "3a", 0, 0, 0.8093], ["Al", "3a", 0, 0, 0.5186]], "relaxed_in": "r²SCAN", "starting_structure": "a calculated one from the Alexandria database"}, "ground_state": {"method": "r²SCAN", "program": "dft", "energy_above_hull_meV_per_atom": 7, "magnetic_order": "none"}, "notes_on_the_results": {"notes": ["The free electrons' plasma energy is 5.16 eV (6.0 across c and 2.6 along c). The plasmon is given for light polarised across c, where the crystal conducts best. That polarisation's ε₁ first rises through zero at 3.25 eV, but with an ε₂ of 2.9 that is too damped to count as a plasmon. With such a loss a zero counts only if its width is under a fifth of its energy, and this one's width is 0.73 eV. The lowest zero that is sharp, or has little loss, is the plasmon at 12.04 eV.", "Up to 8 eV, the mean ε₂ of the transitions between bands has local peaks of 44 at 0.8 eV and 7.0 at 4.2 eV. For light polarised across c, the ε₂ of the transitions between bands is already over 1 at 0.3 eV, the lowest energy that is looked at, so no onset is given. A clear window, in which it stays under 1 just above the plasmon, is looked for only where the plasmon lies under 5 eV.", "At 633 nm, by axis, ε is −15 + 7.7i across c and −1.2 + 9.9i along c. Depending on the polarisation, it reflects 80% across c and 45% along c, a contrast of 35 points.", "Between 0.5 and 5 eV, a small sphere of it in water absorbs with its most prominent peak at 2.95 eV, where its cross-section for each volume is 93 μm² per μm³ and ε is −3.2 + 2.5i for the polarisation that absorbs most. The sphere's plasmon needs ε₁ near −3.5 and a small ε₂.", "From 4.19 eV to 6.87 eV, ε₁ is negative for one polarisation and positive for another, and that is the widest of several such stretches. But to count as hyperbolic it has to be larger in size than ε₂ in both, and no such range is 0.05 eV wide. Within that stretch it comes nearest at 4.68 eV, where ε is −2.8 + 5.5i across c and 2.9 + 5.5i along c."]}, "run_times": {"this_property": ["r²SCAN single point with independent-particle optics (4 atoms, 700 k-points, 175-point k-mesh for the optics, 59 bands, k·p interpolation between the k-points): 37 s on 4 vCPUs (AMD EPYC)."]}}